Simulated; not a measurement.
{"material": "VAu₂ on InGaP₂(110)", "family": "metallic compounds on III–V and II–VI semiconductors", "design": {"semiconductor": "InGaP2", "face": "(110)", "contact": "VAu2"}, "name": "VAu₂ on InGaP₂(110)", "semiconductor": "InGaP2", "semiconductor_face": "(110)", "contact": "VAu2", "contact_structure": "relaxed from COD 1510476", "contact_space_group": "Cmcm", "spin": "none, so any magnetic order is left out", "terminating_element": null, "segregated_element": null, "method": "Periodic cells of alternating semiconductor and contact, each with two interfaces and its own orientation of the contact, which takes the strain. The learned potential PET-MAD chose each cell's endings and arrangement. Our DFT code then relaxed all but the semiconductor's middle in r²SCAN (PAW, 480 eV). A barrier joins r²SCAN's Fermi level to the bulk's HSE06 band edges through the electrostatic potential in that middle, with spin–orbit coupling in the valence edge. It and the interface energy are means of the cell's two interfaces. The interface energy is against the bulk semiconductor and the strained contact, whose strain energy is the learned potential's, at the chemical potentials given, and against the pure element for any added atoms. A relaxation has settled once its forces are under 0.12 eV/Å and the next step promises under 0.03 eV, or once they are under 0.35 eV/Å and two steps have gained under 0.03 eV.", "check_against_measurements": {"summary": "This method failed its comparison with measurements on such contacts. Against 47 published barriers of cleanly laid contacts on III–V crystals, nearly all pure metals and two on an antimony-covered face, it was 0.30 eV off (root mean square), and 0.19 eV too low on average. The difference between two contacts on one crystal was 0.22 eV off, which is worse than the 0.17 eV of predicting none, though the difference between two semiconductors under one metal did beat that. These compounds, the ordered alloys and interface energies are unchecked. So these values are this method's, and aren't known to be a real contact's.", "properties": {}}, "notes": ["every interface is clean and at 0 K; the search lets the outer 3 to 4 Å of each crystal mix, which for a reactive metal can take up most or all of the contact, as that may be only 11 Å thick", "the search is short and can miss the lowest arrangement, and the barriers have no image lowering or band bending", "the k-mesh is shifted to leave out the zone's centre, so states at a band's very edge aren't sampled; a negative barrier means that the Fermi level lies in the band, and its size is rough", "VASP supplied the band edges' small steps from the k-mesh to the true extrema, and the spin–orbit shift", "InGaP₂ is an ordered crystal, which stands for the alloy with equal parts"], "caution": "Some of these results are doubtful; see the notes after them.", "electron_barrier_eV": 0.89, "hole_barrier_eV": 0.84, "hse06_band_gap_eV": 1.73, "interface_energy_J_per_m2": 0.56, "values_are": "means over the cells", "cells_without_a_result": 0, "barrier_standard_error_eV": 0.07, "barrier_standard_error_is": "from the 0.14 eV by which such a contact's cells usually scatter", "chemical_potentials_against_the_elements_eV": {"In": -0.57, "Ga": -0.57, "P": -0.28, "V": 0.02, "Au": 0.02}, "cells": [{"contact_face": "(311)", "contact_strains_percent": [5.3, -1.9], "area_angstrom2": 91.5, "formula": "Au48Ga32In28P61V25", "electron_barrier_eV": 0.71, "hole_barrier_eV": 1.03, "interface_energy_J_per_m2": 0.68, "rough_electron_barriers_at_the_semiconductors_upper_and_lower_faces_from_the_field_in_its_middle_eV": [0.52, 0.89], "k_mesh": [4, 2, 1], "largest_force_eV_per_angstrom": 0.112, "relaxation_settled": true, "thickest_mixed_layer_angstrom": 4.2, "contact_atoms": 73, "contact_atoms_over_3.6_angstrom_from_the_semiconductors": 33, "structure_from_the_learned_potential": {"lattice_angstrom": [[-4.002, 5.714, 0.0], [-12.006, -5.714, 0.0], [7.615, 0.595, 43.102]], "species": ["Au", "Au", "V", "Au", "V", "V", "Au", "Au", "Au", "Au", "P", "P", "Ga", "Au", "Ga", "P", "V", "Au", "V", "V", "V", "Au", "P", "Ga", "Au", "Au", "Au", "V", "Ga", "Au", "P", "Au", "Au", "V", "In", "In", "In", "P", "In", "P", "P", "P", "P", "P", "P", "P", "Ga", "Ga", "Ga", "Ga", "In", "In", "In", "In", "P", "P", "P", "P", "Ga", "P", "Ga", "P", "Ga", "P", "Ga", "P", "P", "In", "P", "In", "P", "In", "P", "In", "Ga", "P", "Ga", "P", "Ga", "P", "Ga", "P", "P", "In", "P", "In", "P", "In", "P", "In", "Ga", "P", "Ga", "P", "Ga", "P", "Ga", "P", "P", "In", "P", "In", "P", "In", "P", "In", "Ga", "P", "Ga", "P", "Ga", "P", "Ga", "P", "P", "P", "P", "P", "In", "In", "In", "In", "Ga", "Ga", "P", "Ga", "Ga", "P", "P", "P", "P", "P", "In", "In", "P", "P", "In", "In", "Ga", "Ga", "P", "Ga", "Ga", "P", "P", "P", "Au", "Au", "Au", "V", "Au", "Au", "V", "V", "Au", "V", "V", "Au", "Au", "Au", "Au", "Au", "Au", "Au", "Au", "Au", "Au", "V", "V", "V", "Au", "Au", "V", "V", "Au", "Au", "Au", "Au", "V", "V", "Au", "Au", "Au", "Au", "V", "V", "Au", "Au", "Au", "Au", "V", "V", "Au", "Au"], "cartesian_positions_angstrom": [[-14.307, 0.488, -19.002], [-7.718, 3.516, -18.598], [-5.195, 4.637, -18.582], [-9.32, -2.493, -18.524], [-9.171, 1.055, -18.359], [-11.59, 1.11, -18.239], [-6.571, 0.404, -18.374], [-1.858, 1.61, -17.787], [-6.324, -2.234, -17.829], [-12.251, -1.848, -17.814], [-5.105, 2.401, -17.567], [-10.375, -0.541, -17.104], [-11.538, -4.474, -16.908], [-2.974, 4.237, -17.188], [-3.28, -0.328, -16.941], [-8.559, -3.456, -16.309], [-8.204, -0.924, -16.228], [-7.777, 1.997, -16.075], [-5.55, 0.443, -15.985], [-10.367, 1.534, -15.73], [-3.73, 2.03, -15.747], [-5.55, 4.043, -15.483], [-5.961, -1.844, -15.307], [-10.576, -1.404, -14.77], [-13.56, -1.254, -14.854], [-10.354, -4.104, -14.654], [-1.24, 1.733, -14.667], [-8.016, -2.425, -14.276], [-3.914, 5.329, -14.01], [-3.321, -0.116, -14.033], [-5.243, 1.53, -13.982], [-8.672, 0.346, -13.865], [-11.786, 0.532, -13.553], [-6.018, -0.637, -13.381], [-9.894, 2.302, -12.387], [-9.94, -2.995, -12.126], [-1.899, 2.819, -12.209], [-7.881, -1.132, -12.062], [-6.028, 2.913, -11.968], [-4.129, -1.343, -12.026], [-11.91, -1.3, -11.884], [-3.944, 4.346, -11.867], [-1.993, 1.283, -10.134], [-9.958, -4.413, -10.022], [-10.008, 1.319, -10.021], [-6.023, 1.293, -10.008], [-4.008, -0.013, -10.012], [-3.968, 5.728, -9.96], [-8.033, 0.004, -9.915], [-11.981, -0.045, -9.911], [-2.007, 2.812, -8.065], [-9.982, 2.86, -8.017], [-10.01, -2.87, -8.014], [-5.992, 2.865, -7.999], [-3.99, -1.294, -8.006], [-8.002, -1.332, -7.976], [-3.985, 4.404, -7.991], [-12.014, -1.342, -7.949], [-12.006, 0.0, -6.003], [-2.001, 1.308, -6.003], [-8.004, 0.0, -6.003], [-10.005, -4.406, -6.003], [-4.002, 0.0, -6.003], [-10.005, 1.308, -6.003], [0.0, 0.0, -6.003], [-6.003, 1.308, -6.003], [-12.006, -1.308, -4.002], [-2.001, 2.857, -4.002], [-8.004, -1.308, -4.002], [-10.005, -2.857, -4.002], [-4.002, -1.308, -4.002], [-10.005, 2.857, -4.002], [-4.002, 4.406, -4.002], [-6.003, 2.857, -4.002], [-12.006, 0.0, -2.001], [-2.001, 1.308, -2.001], [-8.004, 0.0, -2.001], [-10.005, -4.406, -2.001], [-4.002, 0.0, -2.001], [-10.005, 1.308, -2.001], [0.0, 0.0, -2.001], [-6.003, 1.308, -2.001], [-12.006, -1.308, 0.0], [-2.001, 2.857, 0.0], [-8.004, -1.308, 0.0], [-10.005, -2.857, 0.0], [-4.002, -1.308, 0.0], [-10.005, 2.857, 0.0], [-4.002, 4.406, 0.0], [-6.003, 2.857, 0.0], [-12.006, 0.0, 2.001], [-2.001, 1.308, 2.001], [-8.004, 0.0, 2.001], [-10.005, -4.406, 2.001], [-4.002, 0.0, 2.001], [-10.005, 1.308, 2.001], [0.0, 0.0, 2.001], [-6.003, 1.308, 2.001], [-12.006, -1.308, 4.002], [-2.001, 2.857, 4.002], [-8.004, -1.308, 4.002], [-10.005, -2.857, 4.002], [-4.002, -1.308, 4.002], [-10.005, 2.857, 4.002], [-4.002, 4.406, 4.002], [-6.003, 2.857, 4.002], [-12.006, 0.0, 6.003], [-2.001, 1.308, 6.003], [-8.004, 0.0, 6.003], [-10.005, -4.406, 6.003], [-4.002, 0.0, 6.003], [-10.005, 1.308, 6.003], [0.0, 0.0, 6.003], [-6.003, 1.308, 6.003], [-7.985, -1.335, 7.949], [-11.998, -1.391, 7.947], [-4.032, 4.418, 8.023], [-4.006, -1.256, 8.047], [-6.029, 2.873, 8.003], [-9.974, 2.87, 7.98], [-9.976, -2.899, 8.02], [-2.041, 2.838, 8.029], [-7.98, -0.02, 9.895], [-11.949, -0.108, 9.904], [-9.982, 1.218, 9.913], [-4.048, 5.756, 9.995], [-4.072, 0.069, 10.046], [-6.054, 1.376, 10.072], [-13.964, 1.17, 9.967], [-2.054, 1.368, 10.132], [-7.988, -1.476, 11.734], [-11.792, -1.454, 11.866], [-6.032, 2.962, 12.064], [-10.017, 2.678, 11.912], [-4.132, -1.296, 12.016], [-4.053, 4.556, 12.046], [-9.885, -3.142, 12.04], [-1.992, 3.048, 12.085], [-8.001, -0.64, 13.875], [-11.269, -0.624, 13.994], [-13.326, 0.918, 14.039], [-4.44, 5.582, 14.168], [-5.178, -0.651, 14.034], [-5.861, 2.13, 14.445], [-10.24, 2.055, 14.397], [-1.609, 2.139, 14.435], [-3.672, 2.049, 15.607], [-9.5, -2.441, 15.13], [-8.136, 2.59, 15.424], [-9.494, 0.197, 15.705], [-5.712, 4.123, 15.921], [-12.326, -2.116, 15.88], [-11.84, 1.135, 15.885], [-6.628, 0.374, 15.758], [-14.685, 0.453, 15.894], [-6.942, -2.052, 16.022], [-1.193, 0.94, 16.472], [-4.323, -0.602, 16.46], [-10.776, -0.973, 17.795], [-4.95, 1.583, 18.114], [-10.031, 1.935, 17.878], [-4.046, 4.787, 18.17], [-7.962, -0.086, 17.962], [-8.756, -2.986, 17.935], [-2.031, 2.823, 18.043], [-7.304, 3.084, 18.258], [-13.288, -0.004, 18.184], [-11.535, -3.972, 18.294], [-5.667, -1.218, 18.73], [-2.517, 0.034, 18.312], [-10.274, -2.61, 20.281], [-4.217, 0.126, 20.464], [-9.062, 3.101, 20.28], [-14.818, 0.373, 20.358], [-9.782, 0.338, 20.158], [-3.607, 3.083, 20.342], [-7.588, -1.838, 20.49], [-1.389, 1.216, 20.422], [-12.391, 1.228, 20.398], [-5.951, 4.307, 20.159], [-6.874, 1.099, 20.376], [-12.838, -1.568, 20.461], [-10.272, 1.834, 22.565], [-4.174, 4.97, 22.465], [-4.748, 2.139, 22.522], [-10.715, -0.816, 22.385], [-5.737, -1.08, 22.619], [-11.84, -3.483, 22.455], [-7.268, 3.164, 22.259], [-13.312, 0.147, 22.636], [-8.443, -0.147, 22.461], [-2.451, 2.917, 22.837], [-2.842, 0.225, 22.831], [-8.877, -2.759, 22.966]]}, "structure_relaxed_in_r2scan": {"lattice_angstrom": [[-4.002, 5.714, 0.0], [-12.006, -5.714, 0.0], [7.653, 0.512, 43.018]], "species": ["Au", "Au", "V", "Au", "V", "V", "Au", "Au", "Au", "Au", "P", "P", "Ga", "Au", "Ga", "P", "V", "Au", "V", "V", "V", "Au", "P", "Ga", "Au", "Au", "Au", "V", "Ga", "Au", "P", "Au", "Au", "V", "In", "In", "In", "P", "In", "P", "P", "P", "P", "P", "P", "P", "Ga", "Ga", "Ga", "Ga", "In", "In", "In", "In", "P", "P", "P", "P", "Ga", "P", "Ga", "P", "Ga", "P", "Ga", "P", "P", "In", "P", "In", "P", "In", "P", "In", "Ga", "P", "Ga", "P", "Ga", "P", "Ga", "P", "P", "In", "P", "In", "P", "In", "P", "In", "Ga", "P", "Ga", "P", "Ga", "P", "Ga", "P", "P", "In", "P", "In", "P", "In", "P", "In", "Ga", "P", "Ga", "P", "Ga", "P", "Ga", "P", "P", "P", "P", "P", "In", "In", "In", "In", "Ga", "Ga", "P", "Ga", "Ga", "P", "P", "P", "P", "P", "In", "In", "P", "P", "In", "In", "Ga", "Ga", "P", "Ga", "Ga", "P", "P", "P", "Au", "Au", "Au", "V", "Au", "Au", "V", "V", "Au", "V", "V", "Au", "Au", "Au", "Au", "Au", "Au", "Au", "Au", "Au", "Au", "V", "V", "V", "Au", "Au", "V", "V", "Au", "Au", "Au", "Au", "V", "V", "Au", "Au", "Au", "Au", "V", "V", "Au", "Au", "Au", "Au", "V", "V", "Au", "Au"], "cartesian_positions_angstrom": [[-14.319, 0.442, -18.868], [-7.534, 3.501, -18.458], [-5.029, 4.747, -18.541], [-9.281, -2.433, -18.51], [-9.168, 1.144, -18.416], [-11.571, 1.191, -18.245], [-6.564, 0.585, -18.328], [-1.923, 1.67, -17.87], [-6.218, -2.092, -17.867], [-12.358, -1.706, -17.748], [-4.714, 2.456, -17.608], [-10.33, -0.485, -17.168], [-11.6, -4.198, -16.943], [-3.042, 4.44, -16.811], [-3.147, -0.344, -16.811], [-8.666, -3.451, -16.302], [-8.132, -0.93, -16.234], [-7.837, 1.986, -16.01], [-5.496, 0.533, -16.03], [-10.469, 1.648, -15.697], [-3.54, 1.972, -15.636], [-5.582, 3.839, -15.406], [-5.945, -1.787, -15.336], [-10.568, -1.265, -14.82], [-13.208, -1.659, -14.84], [-10.42, -3.988, -14.637], [-1.169, 1.311, -14.446], [-8.045, -2.396, -14.304], [-3.502, 5.092, -14.166], [-3.384, -0.28, -14.012], [-5.224, 1.591, -14.013], [-8.663, 0.38, -13.874], [-11.91, 0.544, -13.546], [-6.06, -0.576, -13.405], [-9.974, 2.259, -12.416], [-9.957, -2.986, -12.122], [-1.874, 2.778, -12.19], [-7.918, -1.107, -12.092], [-6.011, 2.943, -11.971], [-4.204, -1.414, -12.01], [-11.935, -1.282, -11.848], [-3.898, 4.329, -11.916], [-1.995, 1.236, -10.124], [-9.976, -4.396, -10.001], [-10.044, 1.32, -10.018], [-6.038, 1.302, -10.021], [-4.037, -0.03, -10.024], [-3.955, 5.703, -9.997], [-8.055, 0.018, -9.936], [-12.01, -0.038, -9.888], [-2.021, 2.791, -8.082], [-9.999, 2.865, -8.021], [-10.021, -2.857, -8.008], [-6.0, 2.859, -8.012], [-4.003, -1.298, -8.002], [-8.013, -1.319, -7.979], [-3.989, 4.397, -7.999], [-12.038, -1.346, -7.935], [-12.006, 0.0, -6.003], [-2.001, 1.308, -6.003], [-8.004, 0.0, -6.003], [-10.005, -4.406, -6.003], [-4.002, 0.0, -6.003], [-10.005, 1.308, -6.003], [0.0, 0.0, -6.003], [-6.003, 1.308, -6.003], [-12.006, -1.308, -4.002], [-2.001, 2.857, -4.002], [-8.004, -1.308, -4.002], [-10.005, -2.857, -4.002], [-4.002, -1.308, -4.002], [-10.005, 2.857, -4.002], [-4.002, 4.406, -4.002], [-6.003, 2.857, -4.002], [-12.006, 0.0, -2.001], [-2.001, 1.308, -2.001], [-8.004, 0.0, -2.001], [-10.005, -4.406, -2.001], [-4.002, 0.0, -2.001], [-10.005, 1.308, -2.001], [0.0, 0.0, -2.001], [-6.003, 1.308, -2.001], [-12.006, -1.308, 0.0], [-2.001, 2.857, 0.0], [-8.004, -1.308, 0.0], [-10.005, -2.857, 0.0], [-4.002, -1.308, 0.0], [-10.005, 2.857, 0.0], [-4.002, 4.406, 0.0], [-6.003, 2.857, 0.0], [-12.006, 0.0, 2.001], [-2.001, 1.308, 2.001], [-8.004, 0.0, 2.001], [-10.005, -4.406, 2.001], [-4.002, 0.0, 2.001], [-10.005, 1.308, 2.001], [0.0, 0.0, 2.001], [-6.003, 1.308, 2.001], [-12.006, -1.308, 4.002], [-2.001, 2.857, 4.002], [-8.004, -1.308, 4.002], [-10.005, -2.857, 4.002], [-4.002, -1.308, 4.002], [-10.005, 2.857, 4.002], [-4.002, 4.406, 4.002], [-6.003, 2.857, 4.002], [-12.006, 0.0, 6.003], [-2.001, 1.308, 6.003], [-8.004, 0.0, 6.003], [-10.005, -4.406, 6.003], [-4.002, 0.0, 6.003], [-10.005, 1.308, 6.003], [0.0, 0.0, 6.003], [-6.003, 1.308, 6.003], [-8.001, -1.331, 7.953], [-12.012, -1.383, 7.957], [-4.045, 4.419, 8.013], [-4.019, -1.252, 8.046], [-6.041, 2.868, 8.014], [-9.986, 2.871, 7.989], [-9.989, -2.898, 8.024], [-2.053, 2.835, 8.041], [-8.004, -0.021, 9.906], [-11.958, -0.109, 9.932], [-10.006, 1.23, 9.917], [-4.074, 5.76, 9.988], [-4.093, 0.067, 10.057], [-6.079, 1.377, 10.076], [-13.983, 1.17, 9.958], [-2.072, 1.379, 10.138], [-8.029, -1.452, 11.751], [-11.824, -1.408, 11.924], [-6.065, 2.968, 12.08], [-10.065, 2.69, 11.925], [-4.172, -1.287, 12.029], [-4.072, 4.553, 12.025], [-9.921, -3.122, 12.019], [-2.007, 3.043, 12.118], [-8.033, -0.571, 13.889], [-11.213, -0.592, 14.055], [-13.319, 1.145, 14.147], [-4.5, 5.55, 14.135], [-5.206, -0.66, 14.053], [-5.8, 2.122, 14.44], [-10.248, 2.081, 14.412], [-1.55, 2.139, 14.457], [-3.587, 2.145, 15.668], [-9.468, -2.327, 15.318], [-8.134, 2.696, 15.414], [-9.397, 0.297, 15.757], [-5.625, 4.095, 15.961], [-12.376, -2.022, 15.902], [-11.856, 1.077, 15.94], [-6.626, 0.45, 15.789], [-14.655, 0.119, 15.819], [-6.824, -1.969, 16.016], [-1.117, 0.929, 16.454], [-4.217, -0.466, 16.403], [-10.696, -0.989, 17.801], [-4.916, 1.633, 18.136], [-10.008, 1.967, 17.877], [-4.026, 4.822, 18.206], [-7.931, -0.064, 18.016], [-8.685, -3.011, 17.983], [-1.957, 2.853, 18.076], [-7.254, 3.148, 18.18], [-13.247, -0.028, 18.165], [-11.41, -3.976, 18.308], [-5.618, -1.182, 18.579], [-2.513, 0.125, 18.316], [-10.184, -2.568, 20.312], [-4.204, 0.046, 20.431], [-8.954, 3.014, 20.236], [-14.73, 0.389, 20.355], [-9.763, 0.324, 20.124], [-3.569, 3.032, 20.359], [-7.445, -1.802, 20.44], [-1.288, 1.187, 20.387], [-12.364, 1.232, 20.419], [-5.908, 4.265, 20.153], [-6.808, 1.163, 20.353], [-12.782, -1.567, 20.456], [-10.245, 1.795, 22.421], [-4.12, 4.916, 22.416], [-4.763, 1.967, 22.497], [-10.713, -0.848, 22.372], [-5.655, -1.1, 22.566], [-11.774, -3.484, 22.394], [-7.22, 3.106, 22.278], [-13.278, 0.091, 22.681], [-8.417, -0.162, 22.438], [-2.339, 2.901, 22.801], [-2.748, 0.193, 22.72], [-8.783, -2.794, 22.881]]}}, {"contact_face": "(201)", "contact_strains_percent": [4.7, -4.8], "area_angstrom2": 91.5, "formula": "Au49Ga24In25P53V23", "electron_barrier_eV": 0.87, "hole_barrier_eV": 0.86, "interface_energy_J_per_m2": 0.55, "rough_electron_barriers_at_the_semiconductors_upper_and_lower_faces_from_the_field_in_its_middle_eV": [0.92, 0.82], "k_mesh": [4, 2, 1], "largest_force_eV_per_angstrom": 0.091, "relaxation_settled": true, "thickest_mixed_layer_angstrom": 3.3, "contact_atoms": 72, "contact_atoms_over_3.6_angstrom_from_the_semiconductors": 40, "structure_from_the_learned_potential": {"lattice_angstrom": [[4.002, 5.714, 0.0], [-12.006, 5.714, 0.0], [4.425, 0.615, 38.714]], "species": ["V", "Au", "Au", "Au", "Au", "Au", "Au", "P", "V", "Au", "Au", "V", "Au", "Au", "Au", "Au", "Au", "V", "V", "P", "In", "Au", "V", "P", "P", "P", "P", "P", "P", "P", "Ga", "Ga", "Ga", "Ga", "In", "In", "In", "In", "P", "P", "P", "P", "Ga", "P", "Ga", "P", "Ga", "P", "Ga", "P", "P", "In", "P", "In", "P", "In", "P", "In", "Ga", "P", "Ga", "P", "Ga", "P", "Ga", "P", "P", "In", "P", "In", "P", "In", "P", "In", "Ga", "P", "Ga", "P", "Ga", "P", "Ga", "P", "P", "In", "P", "In", "P", "In", "P", "In", "Ga", "P", "Ga", "P", "Ga", "P", "Ga", "P", "P", "P", "P", "P", "In", "In", "In", "In", "Ga", "Ga", "Ga", "P", "Ga", "P", "P", "P", "P", "P", "P", "In", "In", "P", "In", "In", "Au", "Au", "V", "Au", "V", "Au", "Au", "Au", "Au", "Au", "Au", "Au", "Au", "V", "V", "V", "Au", "Au", "Au", "Au", "Au", "Au", "V", "V", "V", "Au", "Au", "Au", "Au", "Au", "Au", "V", "V", "V", "Au", "Au", "Au", "Au", "Au", "Au", "V", "V", "V", "Au", "Au", "Au", "Au", "Au", "Au", "V", "V", "V"], "cartesian_positions_angstrom": [[-1.622, 8.648, -15.46], [-7.957, 11.514, -15.724], [-5.707, 7.586, -14.488], [-7.976, 6.346, -15.707], [1.233, 4.267, -15.148], [-2.886, 3.916, -15.493], [-3.017, 6.747, -14.286], [-3.974, 9.297, -15.031], [-5.675, 10.242, -13.733], [0.295, 7.433, -14.047], [-8.138, 9.048, -14.402], [-0.776, 2.292, -14.13], [-10.208, 7.141, -14.025], [-1.032, 4.973, -13.656], [2.177, 5.761, -13.009], [-5.017, 4.932, -13.676], [-7.561, 6.228, -12.856], [-2.021, 2.726, -12.13], [-6.419, 8.68, -12.144], [-3.929, 4.066, -11.727], [-2.174, 8.375, -12.138], [-9.418, 8.781, -11.749], [0.115, 1.519, -11.875], [-7.683, 10.544, -12.001], [-4.367, 9.816, -11.76], [-0.034, 3.912, -11.729], [-1.986, 1.352, -10.144], [-6.048, 7.038, -10.267], [-2.026, 6.899, -10.067], [-9.935, 7.13, -10.06], [0.006, 5.624, -10.009], [-4.083, 5.65, -9.989], [-8.028, 5.676, -9.932], [-7.955, 11.5, -9.711], [-2.022, 2.859, -8.046], [-5.955, 8.46, -8.121], [-1.995, 8.508, -8.067], [-10.012, 8.59, -7.998], [-0.002, 4.404, -7.976], [-4.036, 4.395, -7.971], [-8.0, 4.361, -7.964], [-7.948, 10.066, -7.926], [-8.004, 5.714, -6.003], [-6.003, 7.021, -6.003], [-4.002, 5.714, -6.003], [-2.001, 7.021, -6.003], [4.002, 5.714, -6.003], [-10.005, 7.021, -6.003], [0.0, 5.714, -6.003], [-2.001, 1.308, -6.003], [-8.004, 4.406, -4.002], [-6.003, 8.57, -4.002], [-4.002, 4.406, -4.002], [-6.003, 2.857, -4.002], [-8.004, 10.119, -4.002], [2.001, 2.857, -4.002], [0.0, 4.406, -4.002], [-2.001, 2.857, -4.002], [-8.004, 5.714, -2.001], [-6.003, 7.021, -2.001], [-4.002, 5.714, -2.001], [-2.001, 7.021, -2.001], [4.002, 5.714, -2.001], [-10.005, 7.021, -2.001], [0.0, 5.714, -2.001], [-2.001, 1.308, -2.001], [-8.004, 4.406, 0.0], [-6.003, 8.57, 0.0], [-4.002, 4.406, 0.0], [-6.003, 2.857, 0.0], [-8.004, 10.119, 0.0], [2.001, 2.857, 0.0], [0.0, 4.406, 0.0], [-2.001, 2.857, 0.0], [-8.004, 5.714, 2.001], [-6.003, 7.021, 2.001], [-4.002, 5.714, 2.001], [-2.001, 7.021, 2.001], [4.002, 5.714, 2.001], [-10.005, 7.021, 2.001], [0.0, 5.714, 2.001], [-2.001, 1.308, 2.001], [-8.004, 4.406, 4.002], [-6.003, 8.57, 4.002], [-4.002, 4.406, 4.002], [-6.003, 2.857, 4.002], [-8.004, 10.119, 4.002], [2.001, 2.857, 4.002], [0.0, 4.406, 4.002], [-2.001, 2.857, 4.002], [-8.004, 5.714, 6.003], [-6.003, 7.021, 6.003], [-4.002, 5.714, 6.003], [-2.001, 7.021, 6.003], [4.002, 5.714, 6.003], [-10.005, 7.021, 6.003], [0.0, 5.714, 6.003], [-2.001, 1.308, 6.003], [-3.976, 4.356, 7.949], [-0.007, 4.42, 7.983], [-8.013, 4.389, 7.989], [-8.028, 10.115, 7.998], [-10.032, 8.558, 8.043], [-6.031, 8.592, 7.989], [-1.999, 8.561, 8.023], [-1.965, 2.818, 8.036], [-3.97, 5.67, 9.906], [-0.008, 5.726, 9.967], [-8.044, 5.738, 9.933], [-5.988, 6.942, 9.909], [-8.007, 11.369, 10.025], [-2.022, 7.049, 10.052], [-10.042, 7.028, 10.087], [-1.98, 1.278, 10.065], [-4.04, 4.392, 11.926], [-7.897, 9.899, 11.953], [0.028, 4.472, 11.939], [-10.114, 8.413, 12.298], [-6.013, 7.998, 12.168], [-8.11, 4.85, 12.181], [-1.953, 2.913, 12.025], [-2.065, 8.515, 12.191], [-3.814, 6.532, 13.305], [-6.471, 5.746, 13.783], [-6.082, 10.503, 13.442], [-0.546, 5.863, 13.749], [-4.303, 9.218, 14.136], [-1.986, 1.43, 14.266], [-11.093, 7.072, 14.435], [-8.751, 10.323, 14.263], [-3.658, 3.916, 14.544], [-6.746, 8.284, 15.052], [0.741, 3.981, 15.438], [-1.93, 7.956, 14.968], [-8.72, 5.974, 15.491], [-7.116, 10.588, 16.377], [-4.653, 6.711, 15.879], [-1.788, 2.946, 16.377], [0.311, 6.596, 16.49], [-6.199, 4.641, 16.336], [-8.911, 8.416, 16.914], [-2.205, 5.515, 16.297], [-4.702, 9.149, 16.892], [-11.496, 7.388, 17.298], [-3.764, 3.422, 17.189], [-6.62, 7.066, 17.58], [2.863, 5.349, 16.874], [-2.215, 7.878, 17.882], [-9.244, 5.899, 18.351], [0.588, 4.293, 18.235], [-4.352, 5.87, 18.386], [-7.397, 9.709, 18.887], [-2.012, 1.669, 18.648], [-6.854, 4.832, 18.935], [-9.817, 8.433, 19.605], [-0.435, 6.48, 19.558], [-4.842, 8.443, 19.515], [-11.651, 6.53, 20.035], [-2.031, 4.445, 19.107], [-4.764, 3.367, 19.971], [-7.565, 7.117, 20.234], [1.819, 5.22, 20.528], [-2.632, 6.948, 20.416], [-9.551, 4.901, 21.008], [-0.142, 3.313, 21.143], [-5.268, 5.902, 21.097], [-8.076, 9.554, 21.671], [-2.725, 2.106, 21.362], [-3.125, 9.514, 21.543], [-9.982, 7.478, 22.153], [-0.742, 6.046, 22.22], [-5.636, 8.515, 22.045], [3.422, 6.865, 22.522], [-2.946, 4.729, 21.528]]}, "structure_relaxed_in_r2scan": {"lattice_angstrom": [[4.002, 5.714, 0.0], [-12.006, 5.714, 0.0], [4.349, 0.477, 38.613]], "species": ["V", "Au", "Au", "Au", "Au", "Au", "Au", "P", "V", "Au", "Au", "V", "Au", "Au", "Au", "Au", "Au", "V", "V", "P", "In", "Au", "V", "P", "P", "P", "P", "P", "P", "P", "Ga", "Ga", "Ga", "Ga", "In", "In", "In", "In", "P", "P", "P", "P", "Ga", "P", "Ga", "P", "Ga", "P", "Ga", "P", "P", "In", "P", "In", "P", "In", "P", "In", "Ga", "P", "Ga", "P", "Ga", "P", "Ga", "P", "P", "In", "P", "In", "P", "In", "P", "In", "Ga", "P", "Ga", "P", "Ga", "P", "Ga", "P", "P", "In", "P", "In", "P", "In", "P", "In", "Ga", "P", "Ga", "P", "Ga", "P", "Ga", "P", "P", "P", "P", "P", "In", "In", "In", "In", "Ga", "Ga", "Ga", "P", "Ga", "P", "P", "P", "P", "P", "P", "In", "In", "P", "In", "In", "Au", "Au", "V", "Au", "V", "Au", "Au", "Au", "Au", "Au", "Au", "Au", "Au", "V", "V", "V", "Au", "Au", "Au", "Au", "Au", "Au", "V", "V", "V", "Au", "Au", "Au", "Au", "Au", "Au", "V", "V", "V", "Au", "Au", "Au", "Au", "Au", "Au", "V", "V", "V", "Au", "Au", "Au", "Au", "Au", "Au", "V", "V", "V"], "cartesian_positions_angstrom": [[-1.484, 8.698, -15.485], [-7.969, 11.568, -15.711], [-5.62, 7.701, -14.577], [-7.921, 6.43, -15.681], [1.245, 4.325, -15.15], [-2.838, 3.965, -15.465], [-2.931, 6.81, -14.327], [-3.871, 9.424, -14.97], [-5.626, 10.334, -13.716], [0.373, 7.385, -14.109], [-8.092, 9.059, -14.419], [-0.806, 2.375, -14.215], [-10.22, 7.195, -13.985], [-0.988, 4.985, -13.635], [2.357, 5.79, -13.113], [-4.968, 5.105, -13.601], [-7.533, 6.271, -12.883], [-1.984, 2.726, -12.168], [-6.374, 8.684, -12.136], [-3.912, 4.091, -11.73], [-2.082, 8.356, -12.183], [-9.438, 8.887, -11.707], [0.16, 1.53, -11.736], [-7.651, 10.543, -12.008], [-4.337, 9.8, -11.756], [0.009, 3.938, -11.719], [-2.017, 1.363, -10.171], [-6.069, 7.021, -10.285], [-2.033, 6.908, -10.062], [-9.948, 7.146, -10.077], [-0.005, 5.628, -9.997], [-4.09, 5.66, -9.979], [-8.048, 5.66, -9.942], [-8.015, 11.476, -9.703], [-2.029, 2.851, -8.059], [-5.958, 8.448, -8.135], [-2.003, 8.511, -8.069], [-10.017, 8.583, -8.0], [-0.008, 4.399, -7.966], [-4.039, 4.394, -7.971], [-8.011, 4.362, -7.964], [-7.949, 10.054, -7.918], [-8.004, 5.714, -6.003], [-6.003, 7.021, -6.003], [-4.002, 5.714, -6.003], [-2.001, 7.021, -6.003], [4.002, 5.714, -6.003], [-10.005, 7.021, -6.003], [0.0, 5.714, -6.003], [-2.001, 1.308, -6.003], [-8.004, 4.406, -4.002], [-6.003, 8.57, -4.002], [-4.002, 4.406, -4.002], [-6.003, 2.857, -4.002], [-8.004, 10.119, -4.002], [2.001, 2.857, -4.002], [0.0, 4.406, -4.002], [-2.001, 2.857, -4.002], [-8.004, 5.714, -2.001], [-6.003, 7.021, -2.001], [-4.002, 5.714, -2.001], [-2.001, 7.021, -2.001], [4.002, 5.714, -2.001], [-10.005, 7.021, -2.001], [0.0, 5.714, -2.001], [-2.001, 1.308, -2.001], [-8.004, 4.406, 0.0], [-6.003, 8.57, 0.0], [-4.002, 4.406, 0.0], [-6.003, 2.857, 0.0], [-8.004, 10.119, 0.0], [2.001, 2.857, 0.0], [0.0, 4.406, 0.0], [-2.001, 2.857, 0.0], [-8.004, 5.714, 2.001], [-6.003, 7.021, 2.001], [-4.002, 5.714, 2.001], [-2.001, 7.021, 2.001], [4.002, 5.714, 2.001], [-10.005, 7.021, 2.001], [0.0, 5.714, 2.001], [-2.001, 1.308, 2.001], [-8.004, 4.406, 4.002], [-6.003, 8.57, 4.002], [-4.002, 4.406, 4.002], [-6.003, 2.857, 4.002], [-8.004, 10.119, 4.002], [2.001, 2.857, 4.002], [0.0, 4.406, 4.002], [-2.001, 2.857, 4.002], [-8.004, 5.714, 6.003], [-6.003, 7.021, 6.003], [-4.002, 5.714, 6.003], [-2.001, 7.021, 6.003], [4.002, 5.714, 6.003], [-10.005, 7.021, 6.003], [0.0, 5.714, 6.003], [-2.001, 1.308, 6.003], [-3.974, 4.357, 7.95], [-0.001, 4.414, 7.985], [-8.007, 4.403, 7.983], [-8.028, 10.123, 8.008], [-10.024, 8.549, 8.056], [-6.024, 8.603, 7.986], [-2.001, 8.565, 8.017], [-1.963, 2.812, 8.048], [-3.976, 5.665, 9.907], [-0.016, 5.731, 9.963], [-8.026, 5.774, 9.912], [-5.971, 6.977, 9.92], [-7.995, 11.375, 10.044], [-2.026, 7.047, 10.031], [-10.037, 7.044, 10.112], [-1.985, 1.274, 10.076], [-4.058, 4.388, 11.924], [-7.9, 9.868, 11.964], [0.002, 4.473, 11.925], [-10.166, 8.402, 12.37], [-6.001, 8.036, 12.184], [-8.0, 4.811, 12.124], [-1.972, 2.897, 12.067], [-2.06, 8.465, 12.198], [-3.787, 6.484, 13.306], [-6.464, 5.78, 13.784], [-6.017, 10.599, 13.326], [-0.654, 5.765, 13.779], [-4.356, 9.268, 14.129], [-2.054, 1.305, 14.224], [-11.137, 7.023, 14.493], [-8.683, 10.259, 14.29], [-3.664, 3.833, 14.569], [-6.661, 8.227, 15.087], [0.805, 3.973, 15.393], [-1.98, 7.905, 14.967], [-8.647, 6.004, 15.532], [-6.936, 10.549, 16.301], [-4.606, 6.629, 15.908], [-1.687, 2.806, 16.274], [0.304, 6.581, 16.486], [-6.148, 4.605, 16.285], [-8.891, 8.501, 16.844], [-2.136, 5.362, 16.337], [-4.62, 9.084, 16.873], [-11.414, 7.315, 17.279], [-3.826, 3.374, 17.174], [-6.61, 7.014, 17.601], [2.836, 5.413, 16.83], [-2.235, 7.806, 17.84], [-9.213, 5.828, 18.314], [0.533, 4.216, 18.16], [-4.342, 5.833, 18.388], [-7.37, 9.721, 18.801], [-2.026, 1.644, 18.6], [-6.826, 4.798, 18.836], [-9.758, 8.378, 19.453], [-0.504, 6.389, 19.49], [-4.899, 8.398, 19.482], [-11.682, 6.552, 19.982], [-2.092, 4.364, 19.054], [-4.737, 3.282, 19.883], [-7.592, 7.028, 20.205], [1.803, 5.145, 20.41], [-2.634, 6.96, 20.387], [-9.561, 4.914, 20.96], [-0.249, 3.374, 21.05], [-5.275, 5.814, 21.058], [-8.061, 9.507, 21.517], [-2.719, 2.013, 21.307], [-3.165, 9.503, 21.415], [-10.042, 7.485, 22.019], [-0.744, 6.0, 22.178], [-5.657, 8.43, 21.987], [3.384, 6.616, 22.45], [-2.906, 4.68, 21.464]]}}, {"contact_face": "(111)", "contact_strains_percent": [4.5, -4.4], "area_angstrom2": 91.5, "formula": "Au48Ga30In28P61V24", "electron_barrier_eV": 1.01, "hole_barrier_eV": 0.73, "interface_energy_J_per_m2": 0.48, "k_mesh": [4, 2, 1], "largest_force_eV_per_angstrom": 0.078, "relaxation_settled": true, "thickest_mixed_layer_angstrom": 3.9, "contact_atoms": 72, "contact_atoms_over_3.6_angstrom_from_the_semiconductors": 28, "structure_from_the_learned_potential": {"lattice_angstrom": [[4.002, 5.714, 0.0], [-12.006, 5.714, 0.0], [-0.431, 0.267, 42.571]], "species": ["V", "V", "V", "V", "V", "V", "Au", "Au", "Au", "Au", "Au", "Au", "Au", "V", "Au", "Au", "P", "V", "V", "P", "Au", "Au", "P", "P", "Ga", "Ga", "Ga", "Au", "In", "In", "In", "P", "In", "P", "P", "P", "P", "P", "P", "P", "Ga", "Ga", "Ga", "Ga", "In", "In", "In", "In", "P", "P", "P", "P", "Ga", "P", "Ga", "P", "Ga", "P", "Ga", "P", "P", "In", "P", "In", "P", "In", "P", "In", "Ga", "P", "Ga", "P", "Ga", "P", "Ga", "P", "P", "In", "P", "In", "P", "In", "P", "In", "Ga", "P", "Ga", "P", "Ga", "P", "Ga", "P", "P", "In", "P", "In", "P", "In", "P", "In", "Ga", "P", "Ga", "P", "Ga", "P", "Ga", "P", "P", "P", "P", "P", "In", "In", "In", "In", "Ga", "Ga", "Ga", "Ga", "P", "P", "P", "P", "P", "P", "P", "P", "In", "In", "In", "In", "Au", "Ga", "Ga", "Ga", "Au", "P", "Au", "Au", "Au", "V", "P", "V", "Au", "Au", "Au", "P", "P", "Au", "Au", "V", "Au", "Au", "P", "V", "V", "V", "V", "V", "V", "Au", "Au", "Au", "Au", "Au", "Au", "Au", "Au", "Au", "Au", "Au", "Au", "V", "V", "V", "V", "V", "V", "Au", "Au", "Au", "Au", "Au", "Au", "Au", "Au", "Au", "Au", "Au", "Au"], "cartesian_positions_angstrom": [[2.279, 5.356, -18.678], [-4.431, 3.648, -18.542], [-7.233, 7.302, -17.826], [-2.48, 6.894, -17.805], [-8.818, 5.662, -17.772], [0.32, 3.097, -17.656], [-2.245, 2.025, -17.366], [-5.049, 5.968, -17.143], [-6.954, 10.212, -16.473], [-0.187, 5.561, -17.001], [-6.807, 3.851, -17.183], [-9.211, 8.3, -16.471], [-2.837, 4.602, -16.138], [0.288, 1.56, -16.086], [2.392, 5.204, -16.004], [-0.711, 8.178, -16.015], [-4.711, 9.493, -15.66], [-3.344, 7.384, -15.758], [-8.454, 6.01, -15.434], [-0.6, 3.647, -15.355], [-6.265, 7.642, -15.159], [-2.174, 1.674, -14.414], [-10.198, 7.125, -14.244], [-1.776, 7.12, -14.009], [3.831, 5.713, -13.907], [-3.972, 5.651, -13.967], [0.064, 5.563, -13.836], [-7.005, 5.905, -13.291], [-6.015, 8.477, -12.416], [-10.005, 8.517, -12.085], [-2.034, 2.83, -12.052], [-7.999, 10.086, -12.013], [-1.956, 8.564, -11.934], [-8.002, 4.303, -11.906], [-3.985, 4.456, -11.932], [0.01, 4.342, -11.835], [-6.031, 7.074, -10.148], [-9.983, 6.983, -10.054], [-1.995, 1.296, -10.014], [-1.961, 7.0, -9.956], [-7.996, 11.414, -9.999], [-4.022, 5.793, -9.972], [-7.991, 5.664, -9.964], [0.025, 5.691, -9.905], [-9.991, 8.537, -8.036], [-6.001, 8.545, -8.058], [-2.006, 2.861, -8.012], [-1.991, 8.586, -7.986], [-7.999, 10.107, -8.008], [-4.0, 4.432, -8.008], [-8.005, 4.396, -7.965], [0.018, 4.374, -7.951], [-8.004, 5.714, -6.003], [-6.003, 7.021, -6.003], [-4.002, 5.714, -6.003], [-2.001, 7.021, -6.003], [4.002, 5.714, -6.003], [-10.005, 7.021, -6.003], [0.0, 5.714, -6.003], [-2.001, 1.308, -6.003], [-8.004, 4.406, -4.002], [-6.003, 8.57, -4.002], [-4.002, 4.406, -4.002], [-6.003, 2.857, -4.002], [-8.004, 10.119, -4.002], [2.001, 2.857, -4.002], [0.0, 4.406, -4.002], [-2.001, 2.857, -4.002], [-8.004, 5.714, -2.001], [-6.003, 7.021, -2.001], [-4.002, 5.714, -2.001], [-2.001, 7.021, -2.001], [4.002, 5.714, -2.001], [-10.005, 7.021, -2.001], [0.0, 5.714, -2.001], [-2.001, 1.308, -2.001], [-8.004, 4.406, 0.0], [-6.003, 8.57, 0.0], [-4.002, 4.406, 0.0], [-6.003, 2.857, 0.0], [-8.004, 10.119, 0.0], [2.001, 2.857, 0.0], [0.0, 4.406, 0.0], [-2.001, 2.857, 0.0], [-8.004, 5.714, 2.001], [-6.003, 7.021, 2.001], [-4.002, 5.714, 2.001], [-2.001, 7.021, 2.001], [4.002, 5.714, 2.001], [-10.005, 7.021, 2.001], [0.0, 5.714, 2.001], [-2.001, 1.308, 2.001], [-8.004, 4.406, 4.002], [-6.003, 8.57, 4.002], [-4.002, 4.406, 4.002], [-6.003, 2.857, 4.002], [-8.004, 10.119, 4.002], [2.001, 2.857, 4.002], [0.0, 4.406, 4.002], [-2.001, 2.857, 4.002], [-8.004, 5.714, 6.003], [-6.003, 7.021, 6.003], [-4.002, 5.714, 6.003], [-2.001, 7.021, 6.003], [4.002, 5.714, 6.003], [-10.005, 7.021, 6.003], [0.0, 5.714, 6.003], [-2.001, 1.308, 6.003], [-4.001, 4.385, 7.969], [-8.002, 4.392, 7.973], [-0.007, 4.402, 7.979], [-8.012, 10.116, 7.991], [-6.012, 8.569, 8.008], [-2.0, 8.551, 8.026], [-10.017, 8.565, 8.024], [-1.995, 2.828, 8.056], [-8.026, 5.72, 9.932], [-3.992, 5.689, 9.942], [0.003, 5.67, 9.988], [-8.021, 11.421, 9.983], [-6.004, 7.0, 10.013], [-2.011, 6.995, 10.025], [-10.013, 7.009, 10.03], [-1.998, 1.311, 10.102], [-4.006, 4.284, 11.858], [-7.988, 4.406, 11.914], [-0.015, 4.37, 11.974], [-8.061, 10.101, 11.968], [-6.025, 8.622, 11.968], [-2.017, 8.494, 12.084], [-10.057, 8.467, 12.127], [-2.001, 2.764, 12.262], [0.953, 5.948, 13.405], [-8.044, 5.846, 13.782], [-3.953, 5.422, 13.882], [-8.06, 11.51, 13.889], [-1.714, 6.696, 14.008], [-5.8, 6.99, 13.987], [-9.991, 7.287, 14.517], [-3.085, 8.956, 14.983], [-1.755, 1.927, 14.958], [-4.313, 3.018, 15.356], [-7.506, 9.65, 15.668], [-6.026, 5.475, 15.79], [-2.295, 4.627, 15.808], [-5.594, 8.228, 16.106], [-8.782, 5.292, 16.238], [-0.881, 6.696, 16.43], [1.682, 3.082, 16.47], [-11.622, 6.118, 16.666], [1.321, 5.551, 16.815], [-8.245, 7.799, 16.873], [-3.408, 6.932, 17.139], [-0.644, 3.084, 17.328], [-5.128, 3.986, 17.32], [-3.312, 2.456, 17.436], [-8.68, 9.711, 17.959], [-5.988, 6.1, 18.024], [-3.353, 9.638, 17.985], [-1.095, 5.693, 18.523], [-10.51, 7.522, 18.651], [-3.647, 4.888, 19.108], [-6.313, 8.686, 18.768], [-1.078, 0.877, 19.042], [-1.467, 8.202, 19.393], [-8.43, 6.04, 19.193], [1.061, 4.312, 19.49], [-1.594, 3.458, 20.058], [-4.08, 7.52, 19.873], [-7.01, 10.946, 20.169], [0.59, 6.862, 20.453], [-6.242, 4.95, 20.457], [-8.766, 8.625, 20.474], [-1.954, 6.008, 20.935], [-4.988, 9.548, 21.248], [0.594, 2.049, 20.977], [-4.029, 3.593, 21.656], [-6.375, 7.718, 21.335], [2.615, 5.363, 21.748], [-2.636, 8.508, 22.253], [-9.353, 6.363, 22.077], [0.052, 4.501, 22.185], [-4.344, 6.119, 22.337], [-7.325, 9.711, 22.851], [-1.728, 2.206, 22.513], [-0.47, 7.094, 23.142], [-6.994, 5.57, 23.091], [-9.883, 8.75, 23.337], [-2.355, 4.713, 23.585], [-5.092, 8.447, 23.715], [0.31, 0.892, 23.816]]}, "structure_relaxed_in_r2scan": {"lattice_angstrom": [[4.002, 5.714, 0.0], [-12.006, 5.714, 0.0], [-0.478, 0.145, 42.457]], "species": ["V", "V", "V", "V", "V", "V", "Au", "Au", "Au", "Au", "Au", "Au", "Au", "V", "Au", "Au", "P", "V", "V", "P", "Au", "Au", "P", "P", "Ga", "Ga", "Ga", "Au", "In", "In", "In", "P", "In", "P", "P", "P", "P", "P", "P", "P", "Ga", "Ga", "Ga", "Ga", "In", "In", "In", "In", "P", "P", "P", "P", "Ga", "P", "Ga", "P", "Ga", "P", "Ga", "P", "P", "In", "P", "In", "P", "In", "P", "In", "Ga", "P", "Ga", "P", "Ga", "P", "Ga", "P", "P", "In", "P", "In", "P", "In", "P", "In", "Ga", "P", "Ga", "P", "Ga", "P", "Ga", "P", "P", "In", "P", "In", "P", "In", "P", "In", "Ga", "P", "Ga", "P", "Ga", "P", "Ga", "P", "P", "P", "P", "P", "In", "In", "In", "In", "Ga", "Ga", "Ga", "Ga", "P", "P", "P", "P", "P", "P", "P", "P", "In", "In", "In", "In", "Au", "Ga", "Ga", "Ga", "Au", "P", "Au", "Au", "Au", "V", "P", "V", "Au", "Au", "Au", "P", "P", "Au", "Au", "V", "Au", "Au", "P", "V", "V", "V", "V", "V", "V", "Au", "Au", "Au", "Au", "Au", "Au", "Au", "Au", "Au", "Au", "Au", "Au", "V", "V", "V", "V", "V", "V", "Au", "Au", "Au", "Au", "Au", "Au", "Au", "Au", "Au", "Au", "Au", "Au"], "cartesian_positions_angstrom": [[2.414, 5.472, -18.597], [-4.384, 3.725, -18.524], [-7.306, 7.292, -17.853], [-2.521, 6.876, -17.758], [-8.814, 5.527, -17.763], [0.304, 3.079, -17.673], [-2.253, 2.09, -17.321], [-5.111, 5.98, -17.077], [-7.015, 10.194, -16.536], [-0.202, 5.544, -16.938], [-6.804, 3.801, -17.154], [-9.242, 8.281, -16.419], [-2.887, 4.595, -16.155], [0.306, 1.537, -16.113], [2.331, 5.149, -15.953], [-0.724, 8.149, -15.956], [-4.752, 9.485, -15.649], [-3.401, 7.401, -15.683], [-8.424, 6.003, -15.449], [-0.669, 3.614, -15.354], [-6.359, 7.675, -15.214], [-2.218, 1.648, -14.428], [-10.159, 7.126, -14.262], [-1.814, 7.086, -13.987], [3.807, 5.77, -13.918], [-4.031, 5.594, -14.0], [0.003, 5.55, -13.806], [-6.99, 5.985, -13.232], [-6.037, 8.519, -12.451], [-9.982, 8.513, -12.093], [-2.038, 2.793, -12.053], [-8.011, 10.126, -12.027], [-1.96, 8.569, -11.926], [-7.996, 4.314, -11.93], [-3.979, 4.438, -11.939], [0.011, 4.31, -11.823], [-6.03, 7.076, -10.156], [-9.977, 6.984, -10.058], [-2.001, 1.288, -10.002], [-1.966, 6.988, -9.963], [-7.995, 11.42, -9.993], [-4.031, 5.782, -9.981], [-7.982, 5.66, -9.971], [0.024, 5.678, -9.9], [-9.987, 8.535, -8.038], [-6.003, 8.541, -8.064], [-2.012, 2.858, -8.012], [-1.992, 8.576, -7.994], [-7.997, 10.11, -8.007], [-4.007, 4.429, -8.011], [-8.004, 4.392, -7.971], [0.016, 4.366, -7.948], [-8.004, 5.714, -6.003], [-6.003, 7.021, -6.003], [-4.002, 5.714, -6.003], [-2.001, 7.021, -6.003], [4.002, 5.714, -6.003], [-10.005, 7.021, -6.003], [0.0, 5.714, -6.003], [-2.001, 1.308, -6.003], [-8.004, 4.406, -4.002], [-6.003, 8.57, -4.002], [-4.002, 4.406, -4.002], [-6.003, 2.857, -4.002], [-8.004, 10.119, -4.002], [2.001, 2.857, -4.002], [0.0, 4.406, -4.002], [-2.001, 2.857, -4.002], [-8.004, 5.714, -2.001], [-6.003, 7.021, -2.001], [-4.002, 5.714, -2.001], [-2.001, 7.021, -2.001], [4.002, 5.714, -2.001], [-10.005, 7.021, -2.001], [0.0, 5.714, -2.001], [-2.001, 1.308, -2.001], [-8.004, 4.406, 0.0], [-6.003, 8.57, 0.0], [-4.002, 4.406, 0.0], [-6.003, 2.857, 0.0], [-8.004, 10.119, 0.0], [2.001, 2.857, 0.0], [0.0, 4.406, 0.0], [-2.001, 2.857, 0.0], [-8.004, 5.714, 2.001], [-6.003, 7.021, 2.001], [-4.002, 5.714, 2.001], [-2.001, 7.021, 2.001], [4.002, 5.714, 2.001], [-10.005, 7.021, 2.001], [0.0, 5.714, 2.001], [-2.001, 1.308, 2.001], [-8.004, 4.406, 4.002], [-6.003, 8.57, 4.002], [-4.002, 4.406, 4.002], [-6.003, 2.857, 4.002], [-8.004, 10.119, 4.002], [2.001, 2.857, 4.002], [0.0, 4.406, 4.002], [-2.001, 2.857, 4.002], [-8.004, 5.714, 6.003], [-6.003, 7.021, 6.003], [-4.002, 5.714, 6.003], [-2.001, 7.021, 6.003], [4.002, 5.714, 6.003], [-10.005, 7.021, 6.003], [0.0, 5.714, 6.003], [-2.001, 1.308, 6.003], [-4.016, 4.384, 7.971], [-8.006, 4.398, 7.982], [-0.015, 4.402, 7.981], [-8.01, 10.121, 7.999], [-6.012, 8.568, 8.012], [-2.012, 8.544, 8.031], [-10.018, 8.574, 8.017], [-2.007, 2.831, 8.048], [-8.035, 5.738, 9.934], [-4.013, 5.689, 9.945], [-0.009, 5.667, 9.989], [-8.02, 11.438, 9.983], [-6.016, 7.02, 10.03], [-2.027, 6.986, 10.032], [-10.018, 7.04, 10.034], [-2.012, 1.306, 10.081], [-4.042, 4.269, 11.845], [-8.025, 4.434, 11.918], [-0.033, 4.354, 11.965], [-8.048, 10.16, 12.01], [-6.04, 8.633, 11.999], [-2.084, 8.507, 12.093], [-10.038, 8.51, 12.131], [-2.039, 2.755, 12.247], [0.838, 6.006, 13.364], [-7.999, 5.793, 13.839], [-3.935, 5.434, 13.856], [-7.958, 11.651, 13.862], [-1.779, 6.735, 14.039], [-5.784, 6.986, 14.0], [-9.871, 7.367, 14.542], [-3.035, 8.909, 15.11], [-1.763, 1.956, 14.894], [-4.257, 3.029, 15.395], [-7.247, 9.776, 15.802], [-6.075, 5.508, 15.774], [-2.264, 4.625, 15.798], [-5.469, 8.143, 16.218], [-8.889, 5.257, 16.231], [-0.777, 6.638, 16.402], [1.765, 3.175, 16.432], [-11.797, 6.274, 16.536], [1.393, 5.617, 16.836], [-8.151, 7.835, 16.857], [-3.26, 6.896, 17.247], [-0.606, 3.104, 17.343], [-5.092, 4.064, 17.313], [-3.3, 2.514, 17.437], [-8.607, 9.752, 17.94], [-5.969, 6.134, 18.025], [-3.314, 9.591, 17.922], [-1.106, 5.666, 18.562], [-10.435, 7.516, 18.564], [-3.672, 4.864, 19.187], [-6.283, 8.697, 18.835], [-1.034, 0.898, 19.09], [-1.44, 8.184, 19.357], [-8.416, 5.982, 19.103], [1.085, 4.308, 19.421], [-1.567, 3.468, 20.089], [-4.073, 7.536, 19.906], [-6.951, 10.988, 20.198], [0.599, 6.823, 20.437], [-6.288, 4.884, 20.431], [-8.72, 8.617, 20.385], [-1.932, 6.033, 20.905], [-4.966, 9.568, 21.271], [0.694, 2.097, 20.912], [-4.089, 3.484, 21.661], [-6.429, 7.598, 21.309], [2.614, 5.308, 21.656], [-2.673, 8.414, 22.238], [-9.246, 6.422, 22.051], [0.083, 4.501, 22.152], [-4.376, 6.047, 22.267], [-7.347, 9.643, 22.727], [-1.715, 2.141, 22.47], [-0.514, 7.023, 23.156], [-6.995, 5.417, 23.058], [-9.897, 8.765, 23.281], [-2.359, 4.653, 23.464], [-5.176, 8.347, 23.673], [0.38, 0.821, 23.652]]}}, {"contact_face": "(111)", "contact_strains_percent": [4.5, -4.4], "area_angstrom2": 91.5, "formula": "Au49Ga28In28P56V24", "electron_barrier_eV": 0.98, "hole_barrier_eV": 0.75, "interface_energy_J_per_m2": 0.53, "rough_electron_barriers_at_the_semiconductors_upper_and_lower_faces_from_the_field_in_its_middle_eV": [0.9, 1.06], "k_mesh": [4, 2, 1], "largest_force_eV_per_angstrom": 0.113, "relaxation_settled": true, "thickest_mixed_layer_angstrom": 3.4, "contact_atoms": 73, "contact_atoms_over_3.6_angstrom_from_the_semiconductors": 36, "structure_from_the_learned_potential": {"lattice_angstrom": [[-4.002, 5.714, 0.0], [-12.006, -5.714, 0.0], [0.383, -1.408, 41.386]], "species": ["V", "Au", "V", "V", "V", "V", "Au", "V", "P", "Au", "Au", "V", "P", "Au", "Au", "P", "V", "V", "Au", "V", "Au", "Au", "Au", "Au", "Au", "Au", "Ga", "P", "Ga", "Ga", "Ga", "In", "In", "In", "In", "P", "P", "P", "P", "P", "P", "P", "P", "Ga", "Ga", "Ga", "Ga", "In", "In", "In", "In", "P", "P", "P", "P", "Ga", "P", "Ga", "P", "Ga", "P", "Ga", "P", "P", "In", "P", "In", "P", "In", "P", "In", "Ga", "P", "Ga", "P", "Ga", "P", "Ga", "P", "P", "In", "P", "In", "P", "In", "P", "In", "Ga", "P", "Ga", "P", "Ga", "P", "Ga", "P", "P", "In", "P", "In", "P", "In", "P", "In", "Ga", "P", "Ga", "P", "Ga", "P", "Ga", "P", "P", "P", "P", "P", "In", "In", "In", "In", "Ga", "Ga", "Ga", "P", "Ga", "P", "P", "P", "P", "In", "P", "P", "In", "In", "P", "In", "Au", "V", "Au", "V", "Au", "Au", "Au", "Au", "Au", "Au", "Au", "Au", "Au", "Au", "V", "V", "V", "V", "V", "V", "Au", "Au", "Au", "Au", "Au", "Au", "Au", "Au", "Au", "Au", "Au", "Au", "V", "V", "V", "V", "V", "V", "Au", "Au", "Au", "Au", "Au", "Au", "Au", "Au", "Au", "Au", "Au", "Au"], "cartesian_positions_angstrom": [[-3.424, 2.808, -19.295], [-5.872, -0.691, -18.68], [-12.503, -3.972, -18.621], [-12.36, 0.587, -18.295], [-9.898, -0.328, -18.327], [-7.836, -2.459, -18.008], [-14.999, -0.672, -17.987], [-8.852, 2.883, -17.75], [-11.784, -1.673, -17.666], [-6.182, 2.494, -17.512], [-3.874, 1.047, -17.318], [-13.649, -3.061, -17.083], [-10.646, 1.64, -16.994], [-10.249, -3.902, -16.902], [-1.466, -0.159, -16.778], [-8.748, -1.227, -16.363], [-8.5, 1.238, -16.149], [-13.254, -0.688, -16.095], [-6.313, -0.861, -15.892], [-10.813, -0.336, -15.884], [-7.641, 3.919, -15.628], [-3.876, 3.463, -15.651], [-11.959, -2.693, -14.759], [-5.971, 1.755, -14.626], [-2.181, 1.338, -14.497], [-13.921, 1.194, -14.254], [-4.095, 5.534, -14.14], [-9.728, 1.047, -14.055], [-4.252, -0.01, -13.94], [-7.639, -0.037, -13.773], [-11.993, -0.257, -13.631], [-5.968, 2.9, -12.202], [-2.047, 2.768, -12.191], [-10.0, -2.944, -12.112], [-9.956, 2.702, -12.065], [-4.048, -1.338, -11.98], [-3.973, 4.451, -11.99], [-7.92, -1.432, -11.929], [-12.006, -1.437, -11.668], [-5.996, 1.345, -10.118], [-2.022, 1.291, -10.085], [-9.991, -4.398, -10.004], [-9.977, 1.234, -9.997], [-4.024, -0.009, -9.994], [-3.999, 5.724, -9.984], [-7.946, -0.027, -9.978], [-12.023, 0.006, -9.835], [-6.002, 2.845, -8.046], [-2.02, 2.827, -8.049], [-9.977, 2.84, -8.022], [-9.996, -2.851, -8.007], [-3.998, -1.304, -7.998], [-4.004, 4.404, -8.001], [-7.975, -1.322, -7.989], [-12.016, -1.344, -7.92], [-12.006, 0.0, -6.003], [-2.001, 1.308, -6.003], [-8.004, 0.0, -6.003], [-10.005, -4.406, -6.003], [-4.002, 0.0, -6.003], [-10.005, 1.308, -6.003], [0.0, 0.0, -6.003], [-6.003, 1.308, -6.003], [-12.006, -1.308, -4.002], [-2.001, 2.857, -4.002], [-8.004, -1.308, -4.002], [-10.005, -2.857, -4.002], [-4.002, -1.308, -4.002], [-10.005, 2.857, -4.002], [-4.002, 4.406, -4.002], [-6.003, 2.857, -4.002], [-12.006, 0.0, -2.001], [-2.001, 1.308, -2.001], [-8.004, 0.0, -2.001], [-10.005, -4.406, -2.001], [-4.002, 0.0, -2.001], [-10.005, 1.308, -2.001], [0.0, 0.0, -2.001], [-6.003, 1.308, -2.001], [-12.006, -1.308, 0.0], [-2.001, 2.857, 0.0], [-8.004, -1.308, 0.0], [-10.005, -2.857, 0.0], [-4.002, -1.308, 0.0], [-10.005, 2.857, 0.0], [-4.002, 4.406, 0.0], [-6.003, 2.857, 0.0], [-12.006, 0.0, 2.001], [-2.001, 1.308, 2.001], [-8.004, 0.0, 2.001], [-10.005, -4.406, 2.001], [-4.002, 0.0, 2.001], [-10.005, 1.308, 2.001], [0.0, 0.0, 2.001], [-6.003, 1.308, 2.001], [-12.006, -1.308, 4.002], [-2.001, 2.857, 4.002], [-8.004, -1.308, 4.002], [-10.005, -2.857, 4.002], [-4.002, -1.308, 4.002], [-10.005, 2.857, 4.002], [-4.002, 4.406, 4.002], [-6.003, 2.857, 4.002], [-12.006, 0.0, 6.003], [-2.001, 1.308, 6.003], [-8.004, 0.0, 6.003], [-10.005, -4.406, 6.003], [-4.002, 0.0, 6.003], [-10.005, 1.308, 6.003], [0.0, 0.0, 6.003], [-6.003, 1.308, 6.003], [-8.022, -1.313, 7.953], [-4.013, -1.336, 7.961], [-3.969, 4.359, 7.977], [-12.031, -1.27, 8.052], [-10.034, 2.86, 7.984], [-5.995, 2.853, 8.013], [-10.042, -2.846, 8.028], [-1.961, 2.826, 8.045], [-4.012, -0.052, 9.936], [-8.053, -0.014, 9.925], [-3.873, 5.614, 9.976], [-10.022, 1.304, 9.964], [-12.063, 0.059, 10.065], [-1.945, 1.129, 9.988], [-6.013, 1.284, 10.021], [-10.048, -4.32, 10.099], [-8.102, -1.346, 11.853], [-10.076, 2.858, 11.941], [-3.71, 4.32, 11.991], [-4.088, -1.256, 11.976], [-5.945, 2.79, 12.07], [-10.184, -2.813, 12.216], [-12.019, -0.872, 12.275], [-2.132, 2.167, 12.235], [-10.702, 0.789, 13.646], [-14.034, -1.173, 13.66], [-7.789, 0.086, 13.681], [-5.082, 0.211, 13.852], [-12.251, -3.35, 14.207], [-7.056, 4.178, 14.273], [-13.548, 1.335, 14.438], [-4.414, 3.128, 14.441], [-5.793, -2.444, 14.738], [-2.639, 1.056, 14.937], [-11.842, -0.948, 15.455], [-9.117, -1.838, 15.396], [-3.797, 5.633, 15.492], [-6.68, 1.727, 15.468], [-14.13, -2.17, 15.96], [-4.827, -0.209, 15.904], [-9.24, 0.882, 16.09], [-11.248, 1.599, 16.25], [-11.075, -3.294, 16.754], [-5.909, 4.337, 16.708], [-4.261, 2.195, 17.197], [-6.955, -1.494, 17.094], [-13.531, 0.259, 17.258], [-1.368, 1.214, 17.478], [-8.23, 3.165, 17.35], [-10.404, -0.796, 17.819], [-3.717, 4.613, 18.294], [-6.583, 0.975, 18.17], [-8.855, -3.046, 18.369], [-12.796, -2.095, 18.6], [-3.595, -0.152, 18.535], [-10.123, 1.717, 18.738], [-11.076, -4.287, 19.188], [-5.984, 3.411, 19.105], [-8.117, -0.636, 19.508], [-3.073, 2.292, 19.767], [-5.941, -1.366, 19.621], [-12.358, 0.377, 19.773], [-1.275, 0.189, 20.255], [-7.958, 2.064, 20.467], [-10.541, -1.91, 20.433], [-14.436, -0.929, 20.731], [-5.263, 0.982, 20.681], [-7.633, -2.889, 20.92], [-12.801, -3.091, 21.355], [-7.414, 4.586, 21.301], [-10.103, 0.51, 21.429], [-9.741, -4.299, 21.873], [-4.826, 3.468, 21.75], [-7.426, -0.293, 22.051]]}, "structure_relaxed_in_r2scan": {"lattice_angstrom": [[-4.002, 5.714, 0.0], [-12.006, -5.714, 0.0], [0.292, -1.286, 41.297]], "species": ["V", "Au", "V", "V", "V", "V", "Au", "V", "P", "Au", "Au", "V", "P", "Au", "Au", "P", "V", "V", "Au", "V", "Au", "Au", "Au", "Au", "Au", "Au", "Ga", "P", "Ga", "Ga", "Ga", "In", "In", "In", "In", "P", "P", "P", "P", "P", "P", "P", "P", "Ga", "Ga", "Ga", "Ga", "In", "In", "In", "In", "P", "P", "P", "P", "Ga", "P", "Ga", "P", "Ga", "P", "Ga", "P", "P", "In", "P", "In", "P", "In", "P", "In", "Ga", "P", "Ga", "P", "Ga", "P", "Ga", "P", "P", "In", "P", "In", "P", "In", "P", "In", "Ga", "P", "Ga", "P", "Ga", "P", "Ga", "P", "P", "In", "P", "In", "P", "In", "P", "In", "Ga", "P", "Ga", "P", "Ga", "P", "Ga", "P", "P", "P", "P", "P", "In", "In", "In", "In", "Ga", "Ga", "Ga", "P", "Ga", "P", "P", "P", "P", "In", "P", "P", "In", "In", "P", "In", "Au", "V", "Au", "V", "Au", "Au", "Au", "Au", "Au", "Au", "Au", "Au", "Au", "Au", "V", "V", "V", "V", "V", "V", "Au", "Au", "Au", "Au", "Au", "Au", "Au", "Au", "Au", "Au", "Au", "Au", "V", "V", "V", "V", "V", "V", "Au", "Au", "Au", "Au", "Au", "Au", "Au", "Au", "Au", "Au", "Au", "Au"], "cartesian_positions_angstrom": [[-3.333, 2.737, -19.353], [-5.769, -0.718, -18.555], [-12.49, -4.074, -18.553], [-12.263, 0.455, -18.329], [-9.745, -0.434, -18.358], [-7.751, -2.482, -17.974], [-14.871, -0.764, -17.992], [-8.744, 2.795, -17.743], [-11.626, -1.731, -17.636], [-6.066, 2.383, -17.46], [-3.726, 0.951, -17.328], [-13.478, -3.15, -17.156], [-10.57, 1.569, -17.058], [-10.167, -3.97, -16.952], [-1.347, -0.312, -16.753], [-8.698, -1.336, -16.324], [-8.452, 1.161, -16.173], [-13.064, -0.701, -16.082], [-6.287, -0.926, -15.794], [-10.716, -0.341, -15.837], [-7.595, 3.874, -15.647], [-3.796, 3.316, -15.713], [-11.902, -2.732, -14.718], [-5.984, 1.76, -14.592], [-2.118, 1.27, -14.527], [-13.968, 1.089, -14.254], [-4.074, 5.387, -14.175], [-9.71, 1.066, -14.059], [-4.263, -0.012, -13.985], [-7.624, -0.046, -13.728], [-11.985, -0.294, -13.633], [-6.017, 2.868, -12.158], [-2.052, 2.729, -12.234], [-10.051, -2.911, -12.187], [-9.954, 2.701, -12.05], [-4.068, -1.318, -11.994], [-4.0, 4.396, -11.991], [-7.936, -1.449, -11.902], [-12.058, -1.426, -11.657], [-6.024, 1.328, -10.082], [-2.024, 1.281, -10.095], [-10.015, -4.379, -10.048], [-9.988, 1.223, -9.998], [-4.035, -0.005, -9.998], [-4.002, 5.71, -10.008], [-7.966, -0.055, -9.951], [-12.053, 0.02, -9.831], [-6.005, 2.848, -8.039], [-2.027, 2.818, -8.059], [-9.983, 2.83, -8.026], [-10.015, -2.864, -8.025], [-4.006, -1.307, -8.001], [-4.007, 4.405, -8.007], [-7.99, -1.342, -7.969], [-12.03, -1.342, -7.921], [-12.006, 0.0, -6.003], [-2.001, 1.308, -6.003], [-8.004, 0.0, -6.003], [-10.005, -4.406, -6.003], [-4.002, 0.0, -6.003], [-10.005, 1.308, -6.003], [0.0, 0.0, -6.003], [-6.003, 1.308, -6.003], [-12.006, -1.308, -4.002], [-2.001, 2.857, -4.002], [-8.004, -1.308, -4.002], [-10.005, -2.857, -4.002], [-4.002, -1.308, -4.002], [-10.005, 2.857, -4.002], [-4.002, 4.406, -4.002], [-6.003, 2.857, -4.002], [-12.006, 0.0, -2.001], [-2.001, 1.308, -2.001], [-8.004, 0.0, -2.001], [-10.005, -4.406, -2.001], [-4.002, 0.0, -2.001], [-10.005, 1.308, -2.001], [0.0, 0.0, -2.001], [-6.003, 1.308, -2.001], [-12.006, -1.308, 0.0], [-2.001, 2.857, 0.0], [-8.004, -1.308, 0.0], [-10.005, -2.857, 0.0], [-4.002, -1.308, 0.0], [-10.005, 2.857, 0.0], [-4.002, 4.406, 0.0], [-6.003, 2.857, 0.0], [-12.006, 0.0, 2.001], [-2.001, 1.308, 2.001], [-8.004, 0.0, 2.001], [-10.005, -4.406, 2.001], [-4.002, 0.0, 2.001], [-10.005, 1.308, 2.001], [0.0, 0.0, 2.001], [-6.003, 1.308, 2.001], [-12.006, -1.308, 4.002], [-2.001, 2.857, 4.002], [-8.004, -1.308, 4.002], [-10.005, -2.857, 4.002], [-4.002, -1.308, 4.002], [-10.005, 2.857, 4.002], [-4.002, 4.406, 4.002], [-6.003, 2.857, 4.002], [-12.006, 0.0, 6.003], [-2.001, 1.308, 6.003], [-8.004, 0.0, 6.003], [-10.005, -4.406, 6.003], [-4.002, 0.0, 6.003], [-10.005, 1.308, 6.003], [0.0, 0.0, 6.003], [-6.003, 1.308, 6.003], [-8.011, -1.32, 7.953], [-4.016, -1.322, 7.968], [-3.97, 4.361, 7.977], [-12.026, -1.279, 8.044], [-10.02, 2.856, 7.985], [-6.002, 2.858, 8.015], [-10.032, -2.854, 8.03], [-1.961, 2.819, 8.053], [-4.022, -0.03, 9.942], [-8.026, -0.034, 9.93], [-3.866, 5.632, 9.968], [-10.002, 1.275, 9.93], [-12.052, 0.042, 10.055], [-1.944, 1.13, 10.011], [-6.02, 1.311, 10.031], [-10.031, -4.312, 10.1], [-8.039, -1.361, 11.851], [-10.077, 2.746, 11.971], [-3.669, 4.291, 11.987], [-4.155, -1.244, 11.977], [-5.994, 2.806, 12.098], [-10.144, -2.8, 12.258], [-11.941, -0.825, 12.292], [-2.106, 2.156, 12.276], [-10.606, 0.722, 13.722], [-13.997, -1.123, 13.621], [-7.694, 0.007, 13.737], [-5.03, 0.342, 13.787], [-12.247, -3.302, 14.252], [-7.093, 4.275, 14.241], [-13.508, 1.333, 14.454], [-4.401, 3.274, 14.382], [-5.755, -2.493, 14.762], [-2.678, 1.142, 14.966], [-11.879, -0.909, 15.456], [-9.131, -1.833, 15.356], [-3.786, 5.698, 15.513], [-6.674, 1.861, 15.394], [-14.152, -2.127, 15.936], [-4.959, -0.175, 15.803], [-9.158, 0.871, 16.141], [-11.24, 1.644, 16.259], [-11.045, -3.269, 16.779], [-5.924, 4.391, 16.691], [-4.326, 2.233, 17.128], [-6.996, -1.449, 17.061], [-13.506, 0.313, 17.246], [-1.375, 1.259, 17.452], [-8.271, 3.247, 17.285], [-10.398, -0.764, 17.765], [-3.702, 4.622, 18.242], [-6.685, 1.042, 18.081], [-8.851, -2.993, 18.38], [-12.802, -2.048, 18.549], [-3.623, -0.093, 18.432], [-10.098, 1.746, 18.713], [-11.098, -4.258, 19.151], [-6.016, 3.463, 19.03], [-8.19, -0.552, 19.464], [-3.01, 2.306, 19.679], [-5.931, -1.324, 19.522], [-12.35, 0.413, 19.72], [-1.271, 0.158, 20.183], [-7.966, 2.113, 20.467], [-10.572, -1.862, 20.376], [-14.403, -0.93, 20.68], [-5.271, 1.054, 20.492], [-7.595, -2.836, 20.854], [-12.766, -3.128, 21.286], [-7.476, 4.658, 21.201], [-10.079, 0.542, 21.4], [-9.757, -4.248, 21.771], [-4.87, 3.472, 21.692], [-7.364, -0.236, 21.947]]}}], "notes_on_the_results": {"notes": ["in cell 2 the two interfaces together are rich in the semiconductor's anions, as the search could choose among a face's endings and add atoms; a real contact with fewer to draw on could have another barrier", "the chemical potentials given are in the middle of the range that the two crystals allow; the search could add or remove atoms at those, as if from a reservoir, and the interface energy includes what that gained; had the two crystals been their only source, with pure elements left over, the same cells would give about 0.7 J/m², or less if those elements reacted in turn", "in all of its cells the two crystals have mixed, so the interface isn't abrupt: the barrier there is that of the mixed layer found, and not of the contact's own crystal and face, and the interface energy includes the heat of that reaction, as far as this thin cell and short search let it go"]}, "run_times": ["structure search with the learned potential PET-MAD, 9 runs (174 to 203 atoms): 641 to 1,359 s each on 16 vCPUs (AMD EPYC, Intel Xeon).", "r²SCAN relaxation in our DFT code, 4 runs (174 to 194 atoms): 579 to 782 s each on 16 vCPUs (AMD EPYC, Intel Xeon).", "r²SCAN single point in our DFT code (194 atoms): 498 s on 60 vCPUs (AMD EPYC).", "r²SCAN single point in our DFT code (174 atoms): 227 s on 16 vCPUs (AMD EPYC).", "r²SCAN single point in our DFT code, 2 runs (185 to 191 atoms): 116 to 157 s each on 60 vCPUs (AMD EPYC)."]}